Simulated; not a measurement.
{"formula": "AgCrHfS4", "space_group": "Imma", "property": "dielectric response", "method": {"name": "r²SCAN finite displacements for the vibrations and the Born charges, by forces and Berry phases, and HSE06 perturbation theory for the electronic permittivity, at 0 K, in its magnetic order", "program": "dft", "known_error": "In our tests of this method on magnetic insulators in which HSE06 gave a value, most of them with a U, the electronic permittivity was typically 5% from the measured one (12 crystals, whose mean errors reached 10%), and the static one typically 7% (15, many measured at room temperature, whose mean errors reached 21%)."}, "notes": ["Perturbation theory here doesn't take r²SCAN with spin, so the electronic permittivity is HSE06's, on the same structure.", "The indices and the reflectance, at normal incidence, hold well below the gap and above the vibrations, and the polarisability is by Clausius and Mossotti's relation. A single permittivity is a mean over directions, and the single index and the reflectance follow from the mean electronic permittivity. The principal indices are listed lowest first, and the birefringence is their spread.", "Tensors have x along a and y in the plane of a and b, and a Born tensor is that of the atom at its site's listed position, with a row for each direction of the field. An element's sites are numbered in the structure's order.", "The listed frequencies are harmonic, at Γ and transverse, with each degenerate set given once. Stability away from Γ wasn't calculated.", "The values leave out spin–orbit coupling.", "The remaining notes are on the crystal's structure and ground state.", "r²SCAN can choose the wrong magnetic order, or give one to a crystal that really has none."], "caution": "Some of these results are doubtful; see the notes after them.", "values": {"static_permittivity": 19.9, "electronic_permittivity": 7.62, "ionic_permittivity": 12.2, "refractive_index": 2.76, "principal_refractive_indices": [2.738, 2.766, 2.774], "birefringence": 0.036, "reflectance_below_the_gap": 0.219, "electronic_polarisability_Å3_per_formula_unit": 23.4, "static_permittivity_tensor": [[14.2, 0, 0], [0, 27.8, 0], [0, 0, 17.6]], "electronic_permittivity_tensor": [[7.65, 0, 0], [0, 7.7, 0], [0, 0, 7.5]], "born_charges_e": [{"site": "Ag", "mean": 0.91, "tensor": [[0.84, 0, 0], [0, 0.98, 0], [0, 0, 0.91]]}, {"site": "Cr", "mean": 2.21, "tensor": [[3.26, 0, 1.19], [0, 1.38, 0], [1.32, 0, 1.98]]}, {"site": "Hf", "mean": 5.65, "tensor": [[4.34, 0, 0], [0, 6.92, 2.21], [0, 2.07, 5.7]]}, {"site": "S1", "mean": -2.0, "tensor": [[-2.16, 0, 0], [0, -1.65, -0.58], [0, -0.69, -2.2]]}, {"site": "S2", "mean": -2.38, "tensor": [[-2.06, 0, -0.59], [0, -2.99, 0], [-0.43, 0, -2.1]]}], "infrared_active_frequencies_cm-1": [51, 60, 74, 75, 93, 107, 152, 155, 169, 210, 234, 238, 261, 265, 271, 273, 327, 345, 352, 367], "permittivity_that_each_adds": [3.33, 0.01, 0.19, 0.24, 0.42, 0.87, 1.38, 2.32, 0.13, 0.55, 0.13, 0.71, 0.46, 0.3, 0.38, 0.6, 0.12, 0.07, 0.05, 0.01], "other_optical_frequencies_cm-1": [49, 78, 80, 87, 139, 215, 228, 243, 247, 255, 256, 272, 272, 290, 292, 319, 330, 351, 381], "highest_polar_longitudinal_frequency_cm-1": 368}, "structure": {"cell": {"a": 7.366, "b": 7.474, "c": 10.364}, "sites": [["Ag", "4e", 0, 0.25, 0.6372], ["Cr", "4c", 0.25, 0.25, 0.25], ["Hf", "4a", 0, 0, 0], ["S", "8h", 0, 0.0351, 0.2439], ["S", "8i", 0.235, 0.25, 0.0131]], "relaxed_in": "r²SCAN", "starting_structure": "a calculated one from the Materials Project"}, "ground_state": {"method": "r²SCAN", "program": "dft", "energy_above_hull_meV_per_atom": 3, "magnetic_order": "antiferromagnetic"}, "notes_on_the_results": {"notes": ["Of the 12.2 that the ions add to the mean permittivity, 3.33 comes from the vibration at 51 cm⁻¹ (kinetic energy 47% Hf, 38% Ag and 11% S), 2.32 from that at 155 cm⁻¹ (36% S, 29% Ag, 18% Hf and 16% Cr) and 1.38 from that at 152 cm⁻¹ (58% Hf, 22% S and 11% Ag). The polar vibrations' mean frequency, weighted by what each adds and taken over inverse squares, is 85 cm⁻¹.", "The lowest optical vibration's kinetic energy is 93% Hf, and the highest one's 100% S.", "Where the gap without exact exchange is narrow or closed, as it is here, HSE06's electronic permittivity can be far off.", "The structure's symmetry forbids piezoelectricity.", "For comparison, the crystal was relaxed again and calculated wholly in PBEsol, with a U of 2.8 eV on Cr. Its volume there is 2.6% smaller. Its gap on the k-mesh is then 0.65 eV. That gives a mean electronic permittivity of 10.95 and a static one of 26.1, with the lowest vibration at 42 cm⁻¹. That relaxation, and any run in PBEsol with phonons or Berry phases, count in this record's times, but not in its values.", "The remaining notes are on the crystal's structure and ground state.", "The crystal's relaxation began in space group I2_12_12_1 with 14 atoms in the primitive cell, and ended within 0.03 Å of the higher symmetry of space group Imma.", "Learned potentials relaxed some other structures of this formula and put them higher, and DFT didn't calculate them, so one may still be lower.", "Without a U, the gap in r²SCAN of a compound with moments on an open d shell can be several times too narrow."]}, "run_times": {"this_property": ["r²SCAN finite-difference Γ-point phonons with their ground state (28 atoms, 36 k-points, spin-polarised): 20 min on 16 vCPUs (Intel Xeon).", "r²SCAN single point with Berry-phase polarisation, 16 runs (28 atoms, 100 k-points, spin-polarised): 46 s to 3.1 min each on 16 vCPUs, summing to 29 min.", "HSE06 single point (28 atoms, 3×3×3 k-mesh, spin-polarised): 4.3 min on 16 vCPUs (Intel Xeon).", "HSE06 DFPT permittivity and Born charges with their ground state (28 atoms, 3×3×3 k-mesh, further k-points of its own for the field's response, spin-polarised): 69 min on 32 vCPUs (AMD EPYC).", "PBEsol+U single point (28 atoms, 3×3×3 k-mesh, spin-polarised): 53 s on 4 vCPUs (Intel Xeon).", "PBEsol+U single point, 2 runs (28 atoms, spin-polarised): 29 s (72 k-points) and 53 s (128 k-points) on 16 vCPUs (Intel Xeon).", "PBEsol+U relaxation (28 atoms, 36 k-points, spin-polarised, 5 steps): 31 s on 16 vCPUs (Intel Xeon).", "PBEsol+U single point with band energies, 2 runs (28 atoms, 72 k-points, spin-polarised): 19 s (bands at 4 k-points) and 41 s (bands at 72 k-points) on 16 vCPUs (AMD EPYC).", "PBEsol+U DFPT Γ-point phonons, permittivity and Born charges with their ground state (28 atoms, 72 k-points, further k-points of its own for the field's response, spin-polarised): 59 min on 16 vCPUs (Intel Xeon).", "Together these used 68 vCPU-hours."]}}